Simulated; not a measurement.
{"formula": "NpNTe", "space_group": "P4/nmm", "property": "magnetic ground state among collinear orders", "method": {"name": "r²SCAN+rVV10", "program": "dft", "known_error": "On compounds of Ce, Yb and the actinides in our tests, it told rightly whether a magnet has a net moment or is an antiferromagnet in 29 of 41, and gave moments to 30 of 43 that have no magnetic order."}, "notes": ["The moments are spins alone, and a site's is that within a sphere whose radius is about 0.4 of its atom's shortest bond.", "The values with spin–orbit coupling rest on a further run, with no atom moved and the spins started along c. All the others leave it out. A small change in an actinide's spin doesn't show that the coupling matters little.", "A partly filled 5f shell has several states in r²SCAN, and a calculation can end in one that is up to 0.1 eV per atom above the lowest, with another gap and another ranking of the magnetic orders. In our tests, r²SCAN's volumes for metals with moments on uranium, plutonium or americium ran from 6% too small to 15% too large.", "The moments on neptunium are the spins alone, without the orbital moment, which opposes the spin and is usually as large or larger. The real moments on neptunium, and their order, may be quite different, and in many such metals they vanish.", "DFT can miss strong correlation in the 5f bands of neptunium, so the real states at the Fermi level may be quite different.", "r²SCAN+rVV10 can give a metal moments that are too large, or that the real one lacks, and can choose the wrong order."], "caution": "Some of these results are doubtful; see the notes after them.", "structure": {"origin_choice": 2, "cell": {"a": 3.932, "c": 7.583}, "sites": [["Np", "2c", 0.25, 0.25, 0.1488], ["N", "2a", 0.75, 0.25, 0], ["Te", "2c", 0.25, 0.25, 0.6344]], "relaxed_in": "r²SCAN+rVV10", "starting_structure": "a calculated one from the Alexandria database"}, "values": {"magnetic_order": "antiferromagnetic", "kind_of_order_is_decided_in_this_method": true, "net_moment_μB_per_formula_unit": 0.0, "site_moments_μB": {"Np": [2.37, -2.37], "N": [0.22, -0.22], "Te": [0.1, -0.1]}, "with_spin_orbit": {"sizes_of_spin_moments_μB": {"Np": 2.14, "N": 0.19}}, "without_it_on_the_same_k_points": {"sizes_of_spin_moments_μB": {"Np": 2.38, "N": 0.22}}, "list_of_orders": [{"order": "the ground state's order (spins opposed in none of the Np–Np pairs at 3.58 Å, all at 6.01 Å and none at 6.60 Å)", "energy_meV_per_magnetic_atom": -4.6}, {"order": "parallel spins", "energy_meV_per_magnetic_atom": 0}, {"order": "spins opposed in all of the Np–Np pairs at 3.58 Å, all at 6.01 Å and all at 6.60 Å", "energy_meV_per_magnetic_atom": 79}, {"order": "spins opposed in half of the Np–Np pairs at 3.58 Å, half at 6.01 Å and all at 6.60 Å", "energy_meV_per_magnetic_atom": 100}]}, "ground_state": {"method": "r²SCAN+rVV10", "program": "dft", "energy_above_hull_meV_per_atom": 30}, "notes_on_the_results": {"notes": ["By their coarse meshes of k-points, the list's energies can be several meV off.", "Spins are parallel out to 5.56 Å, and opposed in all of the Np–Np pairs at 6.01 Å and in none at 6.61 Å. The spins form (001) layers 2.3 to 5.3 Å apart, two up and two down.", "This is the lowest state found from 18 collinear starts. The list's distances and energies, per Np, are from rougher runs with fewer k-points, on one structure close to the final one. With the two compared states relaxed and with the full k-points, this state lies 4.3 meV per Np below parallel spins. The list leaves out further states, from +103 up.", "The starting structure's symmetry leaves electrons in a partly filled degenerate level, so strains that split it were tried too, and led to this state. Parallel spins weren't found with the same distortion, so the small difference between the two may hold more than a coupling of the spins.", "Spin–orbit coupling, which the search of orders leaves out, splits an f shell's levels by itself, so the real crystal may gain nothing by distorting.", "A distortion to a lower symmetry strains the crystal by up to 0.2%, which is averaged out in the structure that is given."]}}